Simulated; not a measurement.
{"molecule": "RhF", "what": "How rhodium monofluoride ionises, takes up an electron and breaks into ions, in the gas", "formula": "FRh", "about": "Each species is calculated as one molecule in vacuum, in its lowest form found. Molecules are chosen to fill series, and some have never been made.", "series": ["The ions of MF, in the gas", "The ions of RhX, in the gas", "The ions of RhHₙF, in the gas", "The ions of RhFₙ, in the gas", "The ions of RhFClₙ, in the gas", "The ions of RhF(CO)ₙ, in the gas", "Ions by the loss of F from MF, in the gas", "Ions by the loss of X from RhX, in the gas", "Ions by the loss of F from RhHₙF, in the gas", "Ions by the loss of F from RhFₙ, in the gas", "Ions by the loss of F from RhFClₙ, in the gas", "Ions by the loss of F from RhF(CO)ₙ, in the gas"], "method": {"program": "PySCF 2.15.1, with density fitting. Our own code converges most of its orbitals, by direct minimisation, moves the atoms, and does some of its sums in a faster order.", "structures": "Relaxed in ωB97X-D3(BJ) and def2-TZVP (def2-SVP on C and H past 12 atoms), with core potentials beyond Kr, and with diffuse s and p functions for an anion. Differences of its forces gave the harmonic vibrations. Hirshfeld's charges and spins rest on spherical, spin-restricted Hartree–Fock atoms in their ground configurations, with fractional fillings.", "search": "A neutral's shapes, conformers and spins were searched with the learned potential OrbMol-v2, and then with DFT. Each ion was relaxed in its likely spins, first in def2-SVP, from the neutral's structure, from forms that the potential proposed and, with up to 8 atoms, from stretched and bent ones. It's the lowest form that any start reached, even if its bonds changed. Other isomers weren't searched for, and may lie lower.", "energies": "Differences of single points on those structures, with all electrons and scalar relativity (X2C), in x2c-TZVPPall with diffuse s, p and d functions (on H, x2c-TZVPall with a diffuse s). Each electronic state is the lowest found in ωB97X-D3(BJ), and the other methods start from it. Open shells are unrestricted, and so is a singlet where that was found to lower it. The main method is ωB97M-V, whose VV10 term is added after convergence, and B2GP-PLYP is a double hybrid. Each species has the spin that is lowest in ωB97M-V, unless all three other functionals put another lower. PBE0, and r²SCAN more so, tend to spread a hole or an extra electron too widely, which makes such ions too stable. An anion counts only if it holds its electron, in ωB97M-V and at its own structure, since the energy of one that doesn't depends on the basis.", "CCSD(T)": "On BHandHLYP's determinant of the same state, in x2c-QZVPPall with diffuse s to f functions (on H, x2c-TZVPPall with diffuse s and p). The empty orbitals are cut to the natural ones with fillings over about 10⁻⁴, and MP2 adds the rest. The valence is correlated, with the outer core of groups 1 to 12 and the filled d shell of groups 13 and 14. It isn't extrapolated to a complete basis.", "shared_terms": "Every method's value includes the same spin–orbit shift, from two-component X2C with Boettger's screening, in a split-valence basis, with 30% exact and 70% non-collinear Slater exchange, whose spin part is scaled where a transition metal's spin would otherwise change. In tests that scaling itself lowered a state by up to 0.14 eV (2% of an ionisation energy), and which states had it isn't recorded. The shift can also miss much of a degenerate level's lowering, which matters most in small radicals of heavy metals. Adiabatic values and thresholds are for 0 K, with the same unscaled zero-point energies. Vertical ones have none. An affinity is positive where the anion lies below the neutral.", "neutrals_whose_search_was_refined_in_PBE0-D3(BJ)_in_dft": ["RhF"]}, "checks_against_measurements": ["On 24 measured vertical ionisation energies of transition metals' compounds (d⁰ and d¹⁰ halides and oxides, metallocenes and two carbonyls), ωB97M-V is off by a mean of 0.22 eV (2.3%), which passes the limit of 5% that was set beforehand, as do its trends. It had no case like this one, so this counts as unchecked.", "On 23 measured adiabatic ionisation energies of transition metals' compounds (small oxides, carbonyls, Cp compounds and three monofluorides), ωB97M-V is off by a mean of 0.22 eV (2.9%), which passes the limit of 5% that was set beforehand, as do its trends. It had no case like this one, so this counts as unchecked.", "On 36 measured adiabatic electron affinities of transition metals' compounds (mostly oxides and carbonyls, with only two halides), ωB97M-V is off by a mean of 0.20 eV (9.8%), which passes the limit of 12% that was set beforehand, as do its trends. It had no case like this one, so this counts as unchecked.", "On 14 measured vertical detachment energies (two thirds of them of metal halides' closed-shell anions), ωB97M-V is off by a mean of 0.13 eV (2.7%), but that is too few to judge. It gave no value for 1 more. Its mean signed error is -2.0%, and its largest is 0.22 eV. Its differences between related molecules are 17% off, and 5 of the 5 that are clearly not zero have the right sign. The other methods' mean errors are PBE0-D3(BJ) 11.1% on 14, r²SCAN-D4 15.0% on 14, B2GP-PLYP-D3(BJ) 5.4% on 14, CCSD(T) 1.2% on 14.", "On 16 measured thresholds of dissociative ionisation (of halomethanes, three hydrides and three carbonyls), ωB97M-V is off by a mean of 0.25 eV (2.1%), which passes the limit of 3% that was set beforehand, as do its trends. It had no case like this one, so this counts as unchecked.", "Vertical affinities and the other thresholds have no check of their own."], "check_of_the_search": "120 of these molecules, of up to 25 atoms, were drawn at random and calculated again from other starts, with twice the search. Of 63 main-group ones, 59 kept their ionisation energies and adiabatic affinity within 0.05 eV (about 0.5% of an ionisation energy), and in 1 a value changed by over 0.2 eV or only one search found the ion. Of 57 with a transition metal, 54 kept their ionisation energies and adiabatic affinity within 0.05 eV (about 0.5% of an ionisation energy), and in none a value changed by over 0.2 eV or only one search found the ion.", "check_in_a_second_code": "Psi4 1.11 repeated ωB97M-V's single points for 56 small molecules drawn at random, from its own first guess and with no search for the electronic state. Of 99 adiabatic ionisation energies and affinities, 88 agree within 0.02 eV (about 0.2% of an ionisation energy, or 1% of an affinity), and 9 differ by over 0.1 eV. In 8 of those Psi4's total energies are the higher, as they would be if it stopped in a higher state. The median difference is 0.3 meV. ", "doubts": ["One determinant may give only part of the spin–orbit lowering of the free Rh, so thresholds that produce it may be too high.", "One determinant may give only part of the spin–orbit lowering of the free Rh⁺, so thresholds that produce it may be too high.", "One determinant may give only part of the spin–orbit lowering of the free Rh⁻, so thresholds that produce it may be too high.", "Some of these results are doubtful; see the notes after them."], "ionisation": {"vertical_ionisation_energy": {"eV": {"ωB97M-V": 9.29, "PBE0-D3(BJ)": 9.19, "r²SCAN-D4": 9.09, "B2GP-PLYP-D3(BJ)": 9.28, "CCSD(T)": 9.23}, "agreement": "They agree on its sign, and span 0.20 eV (2% of ωB97M-V's).", "of_which_eV": {"spin–orbit": -0.01}}, "adiabatic_ionisation_energy": {"eV": {"ωB97M-V": 9.17, "PBE0-D3(BJ)": 9.06, "r²SCAN-D4": 9.01, "B2GP-PLYP-D3(BJ)": 9.16, "CCSD(T)": 9.11}, "agreement": "They agree on its sign, and span 0.16 eV (2% of ωB97M-V's).", "of_which_eV": {"zero-point": 0.01, "spin–orbit": 0.02}}, "the_ion's_relaxation_from_the_neutral's_structure_in_ωB97M-V_eV": -0.16, "the_orbital_that_is_emptied_in_ωB97M-V": {"percent_on": {"Rh 4d": 87, "F 2p": 11}, "rms_radius_Å": 1.1, "without_that_electron_it_is_a": "quartet"}}, "attachment": {"vertical_electron_affinity": {"eV": {"ωB97M-V": 0.97, "PBE0-D3(BJ)": 1.19, "r²SCAN-D4": 1.38, "B2GP-PLYP-D3(BJ)": 1.15, "CCSD(T)": 1.24}, "agreement": "They agree on its sign, and span 0.41 eV (42% of ωB97M-V's).", "of_which_eV": {"spin–orbit": -0.02}}, "adiabatic_electron_affinity": {"eV": {"ωB97M-V": 1.08, "PBE0-D3(BJ)": 1.28, "r²SCAN-D4": 1.43, "B2GP-PLYP-D3(BJ)": 1.27, "CCSD(T)": 1.35}, "agreement": "They agree on its sign, and span 0.35 eV (32% of ωB97M-V's).", "of_which_eV": {"zero-point": 0.01, "spin–orbit": -0.01}}, "anion's_vertical_detachment_energy": {"eV": {"ωB97M-V": 1.22, "PBE0-D3(BJ)": 1.4, "r²SCAN-D4": 1.57, "B2GP-PLYP-D3(BJ)": 1.36, "CCSD(T)": 1.46}, "agreement": "They agree on its sign, and span 0.35 eV (29% of ωB97M-V's).", "of_which_eV": {"spin–orbit": 0.0}}, "the_ion's_relaxation_from_the_neutral's_structure_in_ωB97M-V_eV": -0.09, "the_extra_electron's_orbital_in_the_relaxed_anion_in_ωB97M-V": {"percent_on": {"Rh 5s": 73, "F 2p": 5, "Rh 4d": 4, "beyond the free atoms' filled and partly filled shells": 17}, "rms_radius_Å": 2.3, "without_that_electron_it_is_a": "triplet"}}, "breaking": {"a_threshold_is": "The least energy that an electron has to bring, for two parts at rest in their lowest forms. An ion can appear later than that, since no barrier or rate of breaking is calculated, and attachment happens only at the molecule's resonances, which aren't calculated either. A negative threshold means that the step gives out energy. To break a bond into neutrals or an ion pair, an electron usually has to excite the molecule first, which can take several eV more than the energy given. Only the breaks that are listed were calculated, and another, such as one within a ligand or the loss of H2 or HX, may need less.", "breaks": [{"parts": [{"species": "Rh", "name": "rhodium atom", "spins": {"Rh": "quartet", "Rh⁺": "triplet", "Rh⁻": "triplet"}, "in_ωB97M-V_eV": {"adiabatic ionisation energy": 7.11, "adiabatic electron affinity": 1.0}}, {"species": "F", "name": "fluorine atom", "spins": {"F": "doublet", "F⁺": "triplet", "F⁻": "singlet"}, "in_ωB97M-V_eV": {"adiabatic ionisation energy": 17.43, "adiabatic electron affinity": 3.34}}], "thresholds": [{"bond dissociation energy at 0 K": "RhF → Rh + F", "eV": {"ωB97M-V": 4.23, "PBE0-D3(BJ)": 3.85, "r²SCAN-D4": 4.03, "B2GP-PLYP-D3(BJ)": 3.91, "CCSD(T)": 3.95}, "agreement": "They agree on its sign, and span 0.38 eV (9% of ωB97M-V's).", "of_which_eV": {"zero-point": -0.03, "spin–orbit": 0.02}}, {"dissociative ionisation": "e⁻ + RhF → Rh⁺ + F + 2 e⁻", "eV": {"ωB97M-V": 11.34, "PBE0-D3(BJ)": 11.37, "r²SCAN-D4": 11.74, "B2GP-PLYP-D3(BJ)": 11.3, "CCSD(T)": 11.39}, "agreement": "They agree on its sign, and span 0.44 eV (4% of ωB97M-V's).", "of_which_eV": {"zero-point": -0.03, "spin–orbit": 0.01}, "dissociation_energy_of_RhF⁺_into_these_in_ωB97M-V_eV": 2.17}, {"dissociative ionisation": "e⁻ + RhF → Rh + F⁺ + 2 e⁻", "eV": {"ωB97M-V": 21.66, "PBE0-D3(BJ)": 21.28, "r²SCAN-D4": 21.56, "B2GP-PLYP-D3(BJ)": 21.27, "CCSD(T)": 21.28}, "agreement": "They agree on its sign, and span 0.39 eV (2% of ωB97M-V's).", "of_which_eV": {"zero-point": -0.03, "spin–orbit": 0.02}, "dissociation_energy_of_RhF⁺_into_these_in_ωB97M-V_eV": 12.49}, {"dissociative attachment": "e⁻ + RhF → Rh⁻ + F", "eV": {"ωB97M-V": 3.23, "PBE0-D3(BJ)": 2.94, "r²SCAN-D4": 3.02, "B2GP-PLYP-D3(BJ)": 2.93, "CCSD(T)": 2.82}, "agreement": "They agree on its sign, and span 0.41 eV (13% of ωB97M-V's).", "of_which_eV": {"zero-point": -0.03, "spin–orbit": 0.01}, "dissociation_energy_of_RhF⁻_into_these_in_ωB97M-V_eV": 4.31}, {"dissociative attachment": "e⁻ + RhF → Rh + F⁻", "eV": {"ωB97M-V": 0.9, "PBE0-D3(BJ)": 0.63, "r²SCAN-D4": 0.75, "B2GP-PLYP-D3(BJ)": 0.55, "CCSD(T)": 0.61}, "agreement": "They agree on its sign, and span 0.35 eV (39% of ωB97M-V's).", "of_which_eV": {"zero-point": -0.03, "spin–orbit": 0.02}, "dissociation_energy_of_RhF⁻_into_these_in_ωB97M-V_eV": 1.98}, {"ion pair": "e⁻ + RhF → Rh⁺ + F⁻ + e⁻", "eV": {"ωB97M-V": 8.01, "PBE0-D3(BJ)": 8.15, "r²SCAN-D4": 8.45, "B2GP-PLYP-D3(BJ)": 7.95, "CCSD(T)": 8.05}, "agreement": "They agree on its sign, and span 0.50 eV (6% of ωB97M-V's).", "of_which_eV": {"zero-point": -0.03, "spin–orbit": 0.01}}]}], "notes": ["In ωB97M-V the lowest dissociative ionisation here is e⁻ + RhF → Rh⁺ + F + 2 e⁻, at 11.34 eV. It's the lowest in the other methods too.", "In ωB97M-V the lowest dissociative attachment here is e⁻ + RhF → Rh + F⁻, at 0.90 eV. It's the lowest in the other methods too."]}, "structures": [{"species": "RhF", "spin": "triplet", "⟨S²⟩_in_ωB97M-V": 2.0, "spins_relaxed": ["singlet", "triplet"], "electronic_energies_of_other_low_spins_over_this_one_eV": {"singlet": {"ωB97M-V": 0.19, "PBE0-D3(BJ)": 0.19, "r²SCAN-D4": 0.29, "B2GP-PLYP-D3(BJ)": 0.22, "note": "This is a mixture of spins (⟨S²⟩ is 0.74 in ωB97M-V), so the pure singlet's gap may differ much."}}, "in_ωB97X-D3(BJ)": {"parts": [{"part": "Rh", "count": 1, "Hirshfeld_charge_e": 0.39, "Hirshfeld_spin": 1.86}, {"part": "F", "count": 1, "distances_Å": {"Rh–F": 1.925}, "Hirshfeld_charge_e": -0.39, "Hirshfeld_spin": 0.14}], "zero_point_energy_eV": 0.033, "harmonic_wavenumbers_cm⁻¹": "535", "atoms_Å": "Rh 0.000 0.000 0.000; F -1.264 -1.402 -0.375"}}, {"species": "RhF⁺", "spin": "quartet", "⟨S²⟩_in_ωB97M-V": 3.75, "spins_relaxed": ["doublet", "quartet"], "electronic_energies_of_other_low_spins_over_this_one_eV": {"doublet": {"ωB97M-V": 0.36, "PBE0-D3(BJ)": 0.42, "r²SCAN-D4": 0.41, "B2GP-PLYP-D3(BJ)": 0.44, "note": "This is a mixture of spins (⟨S²⟩ is 1.07 in ωB97M-V), so the pure doublet's gap may differ much."}}, "starts_relaxed": {"by DFT": 8}, "in_ωB97X-D3(BJ)": {"parts": [{"part": "Rh", "count": 1, "Hirshfeld_charge_e": 1.14, "Hirshfeld_spin": 2.56}, {"part": "F", "count": 1, "distances_Å": {"Rh–F": 1.812}, "Hirshfeld_charge_e": -0.14, "Hirshfeld_spin": 0.44}], "zero_point_energy_eV": 0.043, "harmonic_wavenumbers_cm⁻¹": "690", "atoms_Å": "Rh 0.000 0.000 0.000; F -1.150 -1.359 -0.337"}}, {"species": "RhF⁻", "spin": "quartet", "⟨S²⟩_in_ωB97M-V": 3.75, "spins_relaxed": ["doublet", "quartet"], "electronic_energies_of_other_low_spins_over_this_one_eV": {"doublet": {"ωB97M-V": -0.05, "PBE0-D3(BJ)": 0.06, "r²SCAN-D4": 0.07, "B2GP-PLYP-D3(BJ)": 0.09, "note": "This is a mixture of spins (⟨S²⟩ is 1.40 in ωB97M-V), so the pure doublet's gap may differ much."}}, "starts_relaxed": {"by DFT": 8}, "in_ωB97X-D3(BJ)": {"parts": [{"part": "Rh", "count": 1, "Hirshfeld_charge_e": -0.47, "Hirshfeld_spin": 2.89}, {"part": "F", "count": 1, "distances_Å": {"Rh–F": 2.069}, "Hirshfeld_charge_e": -0.53, "Hirshfeld_spin": 0.11}], "zero_point_energy_eV": 0.024, "harmonic_wavenumbers_cm⁻¹": "385", "atoms_Å": "Rh 0.000 0.000 0.000; F -1.337 -1.529 -0.394"}}], "notes_on_the_results": {"doubts": ["ωB97M-V is 0.41 eV from CCSD(T) for e⁻ + RhF → Rh⁻ + F (and over 0.35 eV for 1 more threshold), so the main value is unsure.", "In r²SCAN-D4, RhF slid away from the electronic state that it started in.", "The methods disagree on the spin of RhF⁻: the doublet is lower in ωB97M-V, by up to 0.05 eV. The relaxed RhF⁻ is taken as the quartet in every method.", "In r²SCAN-D4, RhF⁻ slid away from the electronic state that it started in.", "The doublet of Rh lies too close to its quartet to be sure of its spin.", "In r²SCAN-D4, RhF⁻ at the neutral's structure slid away from the electronic state that it started in.", "The lowest state of RhF at the anion's structure differs from the anion's by more than one electron's orbital, so a spectrum's first strong band may be another's."]}, "run_times": ["ωB97X-D3(BJ) relaxations of a neutral species, with its vibrations, and its single points in four functionals and with spin–orbit coupling, and its ions at that structure, its Hartree–Fock orbitals and its dipole in small fields, in PySCF, 3 runs (1 to 2 atoms): 14 to 389 s each on 4 vCPUs (AMD EPYC).", "CCSD(T) in a quadruple-zeta basis, in PySCF, 3 runs (2 atoms): 89 to 159 s each on 8 vCPUs (AMD EPYC).", "ωB97X-D3(BJ) relaxations of a cation, with its vibrations, and its single points in four functionals and with spin–orbit coupling, in PySCF, 3 runs (1 to 2 atoms): 10 to 123 s each on 4 vCPUs (AMD EPYC).", "ωB97X-D3(BJ) relaxations of an anion, with its vibrations, and its single points in four functionals and with spin–orbit coupling, in PySCF, 3 runs (1 to 2 atoms): 13 to 254 s each on 4 vCPUs (AMD EPYC).", "CCSD(T) in a quadruple-zeta basis, in PySCF, 6 runs (1 atoms): 7 to 63 s each on 4 vCPUs (AMD EPYC)."]}